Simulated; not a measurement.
{"formula": "Rb3Ba2NpSe6", "space_group": "C2/m", "property": "band gap", "method": {"name": "HSE06, without phonons or spin–orbit coupling", "program": "dft", "known_error": "We have no test on such magnets, and in our tests on four magnetic dioxides of actinides HSE06 missed the measured gap by 0.3 eV on average."}, "notes": ["Whether the gap is direct is judged in the zone of the magnetic cell, which is twice as large as the crystal's primitive cell and folds its bands.", "HSE06 with spin–orbit coupling isn't set up here for magnets.", "Spin–orbit coupling, which is left out, splits a partly filled f shell, and may change this gap markedly.", "The remaining notes are on the crystal's structure and ground state.", "A partly filled 5f shell has several states in r²SCAN, and a calculation can end in one that is up to 0.1 eV per atom above the lowest, with another gap and another ranking of the magnetic orders.", "The ground state's moments on neptunium are the spins alone, without the orbital moments that spin–orbit coupling brings. The real moments on neptunium, and their order, may be quite different, or they may vanish.", "r²SCAN puts the filled 5f levels of neptunium too high and the empty ones too low, so the real gap may be much wider than r²SCAN's.", "r²SCAN+rVV10 can choose the wrong magnetic order, or give one to a crystal that really has none."], "caution": "The crystal's structure or ground state is in some doubt; see the notes after the results.", "structure": {"cell": {"a": 7.907, "b": 13.716, "c": 8.228, "beta": 109.01}, "sites": [["Rb", "2a", 0, 0, 0], ["Rb", "4g", 0, 0.326, 0], ["Ba", "4h", 0, 0.1662, 0.5], ["Np", "2d", 0, 0.5, 0.5], ["Se", "4i", 0.2827, 0, 0.7065], ["Se", "8j", 0.214, 0.3541, 0.7059]], "relaxed_in": "r²SCAN+rVV10", "starting_structure": "a calculated one from the Alexandria database"}, "values": {"band_gap_eV": 1.13, "gap_type": "indirect", "least_direct_gap_eV": 1.17, "band_gap_with_spin_orbit_eV": null}, "ground_state": {"method": "r²SCAN+rVV10", "program": "dft", "energy_above_hull_meV_per_atom": 31, "band_gap_eV": 0.73, "band_gap_with_spin_orbit_eV": 0.64, "magnetic_order": "antiferromagnetic"}, "notes_on_the_results": {"notes": ["The remaining notes are on the crystal's structure and ground state.", "In its magnetic order, a distortion strains the crystal by up to 0.4% and shifts atoms by up to 0.01 Å, which is averaged out in the structure that is given."]}, "run_times": {"this_property": ["HSE06 single point with band energies, 2 runs (24 atoms, 12 k-points, bands at 7 k-points, spin-polarised): 66 to 67 min each on 32 vCPUs (Intel Xeon).", "PBEsol+U single point, 8 runs (24 atoms, 4 k-points, spin-polarised): 50 s to 2.7 min each on 4 vCPUs (Intel Xeon), summing to 11 min.", "PBEsol+U search for the lowest filling of the orbitals (24 atoms, 4 k-points, spin-polarised, light settings): 1.9 min on 4 vCPUs (Intel Xeon).", "Together these used 72 vCPU-hours."]}}